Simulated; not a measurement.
{"formula": "ZnCl2", "space_group": "P4_2/nmc", "property": "Seebeck coefficient against doping and temperature", "of": {"carriers": "electrons"}, "method": {"name": "Boltzmann equation at a constant relaxation time, on r²SCAN's bands with spin–orbit coupling and without rVV10", "program": "The DFT code and BoltzTraP2 26.3.1", "known_error": "In our only tests with gaps over 1 eV in r²SCAN, on three oxides and TiCoSb, whose gaps reach 2.2 eV, it fell short of all 14 measured coefficients, typically by a third. Our checks add no k-points between the lines that a note describes, so a value can occasionally be off by several times what they show, above all where many bands cross near an edge, as in a supercell."}, "notes": ["Each mass is that of one parabolic band with as many electrons and the same conductivity or Seebeck coefficient.", "The values without an axis are for grains of all orientations side by side.", "While one sign of carrier conducts, the coefficient depends on how the relaxation time changes with energy, and not on its length. The second set of values has scattering in proportion to the density of states, which in doped crystals missed measurements by more, nearly always falling short, and sometimes had the wrong sign.", "The highest power factor is sought among the dopings of 10¹⁷ to 10²¹ per cm³ that give the coefficient the carriers' own sign, and leave the Fermi level within 0.5 eV of the gap.", "Doping only moves the Fermi level in the static crystal's bands, which is crude at 10²¹ per cm³. Phonon drag and polarons are left out, and whether the crystal can be so doped or so heated isn't calculated.", "The remaining notes are on the crystal's structure and ground state.", "The gap of a halide in r²SCAN+rVV10 is typically 25 to 35% too narrow, by our tests."], "caution": "Some of these results are doubtful; see the notes after them.", "values": {"net_doping_per_cm3": [1e+18, 1e+19, 1e+20, 1e+21], "seebeck_coefficient_microvolt_per_K": {"300 K": [-372, -185, -55, null], "600 K": [-463, -269, -104, null], "900 K": [-517, -321, -143, null]}, "seebeck_coefficient_with_scattering_by_density_of_states_microvolt_per_K": {"300 K": [-327, -144, -32, null], "600 K": [-414, -221, -66, null], "900 K": [-464, -269, -96, null]}, "seebeck_coefficient_by_axis_microvolt_per_K": {"a": {"300 K": [-372, -185, -55, null], "600 K": [-463, -269, -104, null], "900 K": [-517, -321, -143, null]}, "c": {"300 K": [-372, -185, -55, null], "600 K": [-463, -268, -103, null], "900 K": [-516, -320, -141, null]}}, "conductivity_over_relaxation_time_1e18_per_ohm_m_s": {"300 K": [0.071, 0.7, 6.5, null], "600 K": [0.068, 0.67, 6.3, null], "900 K": [0.065, 0.64, 6.1, null]}, "conductivity_over_relaxation_time_by_axis_1e18_per_ohm_m_s": {"a": {"300 K": [0.074, 0.73, 6.8, null], "600 K": [0.071, 0.7, 6.6, null], "900 K": [0.068, 0.68, 6.4, null]}, "c": {"300 K": [0.064, 0.63, 5.8, null], "600 K": [0.061, 0.61, 5.7, null], "900 K": [0.059, 0.58, 5.5, null]}}, "fermi_level_above_the_conduction_band_bottom_eV": {"300 K": [-0.04, 0.03, 0.19, null], "600 K": [-0.15, -0.02, 0.18, null], "900 K": [-0.27, -0.09, 0.15, null]}, "conductivity_mass_in_electron_masses": {"300 K": [0.4, 0.4, 0.44, null], "600 K": [0.42, 0.42, 0.45, null], "900 K": [0.43, 0.44, 0.46, null]}, "seebeck_mass_in_electron_masses": {"300 K": [0.39, 0.39, 0.4, null], "600 K": [0.39, 0.4, 0.41, null], "900 K": [0.4, 0.4, 0.41, null]}, "highest_power_factor_over_relaxation_time_1e10_W_per_m_K2_s": {"300 K": 2.6, "600 K": 7.0, "900 K": 12}, "doping_at_that_power_factor_per_cm3": {"300 K": 2e+19, "600 K": 6e+19, "900 K": 1e+20}, "seebeck_coefficient_at_that_power_factor_microvolt_per_K": {"300 K": -129, "600 K": -136, "900 K": -138}, "gap_of_these_bands_eV": 4.45}, "structure": {"origin_choice": 2, "cell": {"a": 3.661, "c": 10.553}, "sites": [["Zn", "2a", 0.75, 0.25, 0.75], ["Cl", "4d", 0.25, 0.25, 0.1222]], "relaxed_in": "r²SCAN+rVV10", "starting_structure": "a calculated one from the Materials Project"}, "ground_state": {"method": "r²SCAN+rVV10", "program": "dft", "energy_above_hull_meV_per_atom": 0, "magnetic_order": "none"}, "notes_on_the_results": {"notes": ["The bands have a gap of 4.45 eV, against a gap of 4.48 eV without spin–orbit coupling.", "Within 0.3 eV of their bottom, the conduction bands have minima at Γ (one valley).", "The sums count the calculated bands' states within 1.2 eV of the band edges, with BoltzTraP2's limit on the Fermi function's argument (fd._FD_XMAX) set to 60. For the second set, our script finds the mean squared velocity at each energy in bins of 0.005 meV, on up to eight randomly shifted k-meshes.", "BoltzTraP2 interpolated the bands from 521 k-points that symmetry leaves distinct, and misses further points near the edges by about 1 meV. The crystal's lattice planes lie up to 10.6 Å apart, so each k-point near a band edge was put on a line of 16 across the zone, at right angles to those planes. As a check, the sums were repeated with lines of half as many, and with a Fourier series that is smoother from one line to the next, each time with other random shifts. That changes the given tables of Seebeck coefficients and conductivities by 2% or less, with a coefficient's size taken as at least 86 μV/K and at most 500.", "A null Seebeck coefficient at one doping is where the Fermi level would lie over 0.5 eV beyond the gap, which wasn't calculated."]}, "run_times": {"this_property": ["r²SCAN single point, 2 runs (6 atoms): 6 s (100 k-points) and 8 s (256 k-points) on 4 vCPUs (AMD EPYC).", "r²SCAN single point with band energies, 2 runs (6 atoms, 100 k-points): 5 s (bands at 3 k-points) and 9 s (bands at 63 k-points) on 4 vCPUs (AMD EPYC).", "r²SCAN+SOC single point with band energies, 2 runs (6 atoms, 100 k-points): 6 s (bands at 90 k-points) and 20 s (bands at 40 k-points) on 16 vCPUs.", "r²SCAN+SOC single point with band energies (6 atoms, 100 k-points, bands at 21 k-points): 14 s on 4 vCPUs (Intel Xeon).", "r²SCAN+SOC single point with band energies, 2 runs (6 atoms, 100 k-points, bands at 200 k-points): 31 to 46 s each on 4 vCPUs (Intel Xeon).", "BoltzTraP2, band interpolation and Boltzmann transport, 3 runs (6 atoms, 10 bands): from 21 s (287 irreducible k-points) to 27 s (521 irreducible k-points) on 4 vCPUs (AMD EPYC), summing to 74 s.", "BoltzTraP2, band interpolation and search for valleys (6 atoms, 10 bands, 127 irreducible k-points): 3 s on 4 vCPUs (AMD EPYC).", "Together these used 20 vCPU-minutes."]}}